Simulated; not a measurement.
{"material": "amorphous SiO₂/largely crystalline HfO₂ with an oxide layer of 75% Al and 25% V", "family": "dipole layers between amorphous silica and largely crystalline hafnia", "design": {"dopant": "V", "codopant": "Al", "share": 75}, "added_cations_1e14_per_cm2": {"Al": 5.44, "V": 1.81}, "method": "Learned potentials made this structure. NEP89 quenched the two films, and PET-MAD relaxed them, and then, with every mass set to 25 u, melted the middle of the stack at 5000 K, held it at 3200 K for 4.5 ps, cooled it to 1400 K in 9 ps and then to 100 K, and relaxed it. r²SCAN at 500 eV (PAW, Γ point, dipole correction) then relaxed it for up to 12 steps, towards 0.12 eV/Å. Atoms tagged 0 stayed where the potentials put them, and those tagged 2 moved as one body. The undoped stacks' and crystalline oxides' values were calculated beforehand in the DFT code, with the same PAW files. A threshold shift is the vacuum step of a blank, which is the same stack with a layer of HfO₂, less this stack's.", "check_against_measurements": "This method missed its check: for six elements, differences between mean shifts were 0.32 V off, where 0.25 was allowed and predicting no change gives 0.44. That supports a large change's direction, and not its size. The other quantities are unchecked. Measured with Al alone, in other stacks: +40 mV for each 10¹⁴/cm² (Suarez-Segovia et al., IEEE Electron Device Letters), and +0.12 V for 0.56 nm of its oxide (Zheng et al., IEEE Transactions on Electron Devices, 2022). No measured shift was compared for V.", "limits": "There is no silicon channel, gate metal or fixed charge, and the layer was put at the interface by hand. The potentials have no explicit long-range electrostatics. PET-MAD's energies favour large dipoles more than r²SCAN's do, so it probably exaggerates differences between layers. The slab's free faces can set its gap. The melt's height is fixed by an assumed volume for each oxide, which the added thickness mostly repeats.", "note": "This is one small glass. Its step scatters from glass to glass by 0.6 to 1.2 V, depending on the layer, so only the mean of many is a prediction. A state's shares are as the DFT code divides it among the atoms, and another division would give other shares.", "zero_of_the_shifts": "The blank only adds HfO₂ to HfO₂, which should shift nothing, yet its vacuum step lies 0.26 ± 0.05 V from that of the stack with no layer, for an unknown cause. So the zero of these shifts is unsure by about that much, and those from the blank were mostly more negative than the measured ones.", "threshold_shift_of_all_cells_V": {"mean": 0.284, "standard_error": 0.077, "cells": 127, "mean_from_the_stack_with_no_layer": 0.555}, "r2SCAN": {"vacuum_step_hafnia_less_silica_eV": -1.946, "slab_gap_eV": 2.402, "highest_filled_state_shares": {"O": 0.94, "Si": 0.01, "Hf": 0.04, "Al": 0.01, "V": 0.0}, "lowest_empty_state_shares": {"O": 0.27, "Si": 0.01, "Hf": 0.01, "Al": 0.01, "V": 0.7}, "threshold_shift_V": 1.15, "largest_force_left_eV_per_angstrom": 0.07, "dopants": {"Al": {"effective_coordination_number": 4.24, "oxygen_bond_angstrom": 1.793, "share_of_its_oxygens_on_Si": 0.08, "share_of_its_oxygens_on_Hf": 0.79}, "V": {"effective_coordination_number": 3.95, "oxygen_bond_angstrom": 1.705, "share_of_its_oxygens_on_Si": 0.14, "share_of_its_oxygens_on_Hf": 0.29}}, "Si_O_Si_bridges": 45, "oxygens_on_one_Si": 6, "O_O_bonds": 0}, "structure_from_the_learned_potentials": {"cell_angstrom": [10.5, 10.5, 29.0], "elements": "O Si O O Si O O O Si O O O Si Si O O Si O O Si Si Si O O O O O O O Si Si O O Si O Si Si O Si O O O O O O O Si O O Si O Si O Si O Si O O O Si O O O Si O O Si Si O O O O O O Hf O O Hf O Hf O Hf O O Hf O O O O O O Hf O O Hf Hf O O Hf O Hf O O O O O O Hf Hf Hf O Hf O Hf Hf O Hf O O O O Hf O O O Hf Hf O O Hf O O O Hf O O Hf O O O Hf O O O O O Al O O Al O Al O O V O O O V O O Al Al O Al O", "tags": "1110100111100111100000000110110111001101000010001111101001101001000010112221222212112121221121211111221121111122211211221122122112221211122212211111111111111111111111", "positions_angstrom": [[10.194, 8.701, 12.398], [9.329, 10.001, 12.081], [5.985, 6.192, 9.219], [5.727, 4.44, 7.445], [4.518, 7.564, 12.041], [9.86, 3.636, 6.046], [4.069, 10.345, 7.784], [7.775, 7.926, 10.586], [2.396, 9.226, 13.1], [6.871, 3.866, 9.82], [6.086, 7.588, 12.436], [3.89, 1.062, 5.442], [5.192, 7.603, 6.23], [5.977, 1.022, 11.094], [0.84, 4.816, 10.194], [3.162, 5.808, 9.246], [1.565, 6.081, 9.44], [2.062, 2.992, 5.794], [9.553, 6.292, 6.204], [6.739, 4.906, 8.603], [4.602, 10.347, 6.239], [10.162, 10.208, 6.672], [0.714, 2.523, 7.982], [4.682, 3.587, 5.358], [3.867, 2.398, 7.7], [7.883, 9.597, 12.714], [1.977, 9.938, 11.684], [0.279, 1.008, 5.874], [8.911, 2.286, 9.209], [8.592, 8.775, 9.481], [3.622, 2.554, 6.081], [1.246, 7.357, 10.438], [5.041, 1.49, 12.306], [6.943, 8.741, 11.72], [6.201, 0.14, 6.406], [4.479, 6.776, 9.073], [0.598, 7.474, 11.949], [0.655, 1.434, 10.369], [4.22, 1.172, 8.726], [3.126, 1.052, 9.915], [7.399, 4.626, 5.47], [4.439, 8.884, 5.532], [8.222, 4.952, 7.917], [5.248, 6.187, 5.435], [5.578, 1.414, 9.549], [1.017, 6.368, 7.911], [5.783, 4.693, 5.853], [9.318, 7.638, 8.539], [0.585, 3.955, 12.816], [10.42, 4.685, 11.555], [3.962, 8.811, 12.922], [2.043, 0.964, 11.097], [9.88, 0.843, 12.744], [8.778, 4.847, 6.37], [6.032, 9.899, 11.041], [7.301, 9.563, 6.909], [8.658, 9.953, 6.13], [1.512, 2.225, 15.409], [1.77, 7.691, 13.06], [10.303, 7.266, 7.295], [7.416, 1.778, 11.307], [10.142, 0.188, 8.226], [4.367, 7.405, 7.6], [8.065, 2.955, 10.407], [7.586, 9.566, 8.512], [0.325, 8.695, 6.641], [10.347, 1.604, 8.993], [0.586, 2.57, 6.366], [9.038, 3.912, 11.26], [6.732, 8.081, 6.507], [9.262, 9.94, 10.435], [4.323, 7.703, 10.43], [8.818, 9.38, 21.628], [5.318, 6.657, 21.827], [1.819, 8.131, 23.213], [7.221, 5.006, 16.901], [3.56, 1.736, 23.637], [0.065, 0.295, 22.107], [5.312, 4.128, 21.631], [0.065, 5.544, 22.114], [7.354, 2.766, 19.505], [5.321, 8.13, 23.218], [3.346, 5.616, 19.997], [7.607, 1.521, 17.122], [7.066, 0.293, 22.114], [5.613, 9.609, 17.366], [7.064, 1.733, 23.642], [1.492, 3.287, 18.388], [0.068, 9.426, 23.58], [1.816, 6.657, 21.825], [7.103, 5.603, 19.977], [10.196, 6.056, 18.22], [1.815, 1.407, 21.821], [4.164, 1.174, 15.324], [8.812, 2.88, 23.218], [1.958, 7.417, 19.755], [3.443, 0.178, 20.027], [0.201, 7.844, 16.032], [0.566, 2.183, 13.581], [10.495, 7.9, 19.677], [1.813, 2.879, 23.214], [7.072, 9.427, 23.59], [0.387, 5.229, 16.448], [2.179, 1.84, 12.438], [3.568, 6.987, 23.637], [6.493, 8.07, 19.59], [9.245, 4.282, 18.246], [5.237, 2.842, 19.812], [0.168, 3.198, 16.724], [5.279, 6.427, 19.324], [0.065, 1.732, 23.638], [3.566, 5.544, 22.112], [8.817, 6.657, 21.826], [1.846, 1.288, 19.094], [8.991, 8.714, 16.359], [8.815, 1.41, 21.825], [8.472, 8.55, 19.637], [7.164, 0.023, 19.984], [3.57, 9.429, 23.588], [0.07, 6.984, 23.641], [10.156, 6.182, 12.103], [8.675, 1.243, 18.925], [5.324, 9.378, 21.632], [5.316, 1.406, 21.828], [7.496, 7.55, 15.629], [8.819, 8.131, 23.215], [7.066, 5.542, 22.115], [0.721, 5.479, 19.911], [10.204, 1.599, 17.719], [3.566, 0.293, 22.111], [7.056, 4.175, 23.592], [1.822, 9.378, 21.627], [8.79, 10.318, 15.33], [5.312, 2.881, 23.216], [3.243, 2.804, 19.955], [8.818, 9.78, 18.143], [5.181, 9.726, 19.338], [8.807, 4.13, 21.634], [7.07, 6.983, 23.642], [1.813, 4.128, 21.631], [5.706, 0.896, 16.69], [0.058, 4.175, 23.588], [3.561, 4.178, 23.589], [0.063, 0.668, 19.999], [2.352, 0.461, 17.414], [3.981, 6.083, 12.568], [7.48, 4.372, 18.682], [4.216, 3.635, 14.032], [5.337, 6.825, 17.349], [1.456, 6.612, 16.109], [3.883, 8.073, 19.471], [2.483, 0.736, 15.696], [2.066, 10.086, 14.417], [1.781, 6.82, 17.874], [4.028, 5.306, 14.132], [5.524, 5.806, 14.791], [9.485, 2.653, 15.093], [5.434, 4.39, 18.666], [6.47, 6.319, 16.201], [8.612, 7.226, 18.036], [2.788, 5.923, 15.147], [8.232, 1.464, 15.401], [2.109, 4.221, 19.784], [6.554, 1.707, 14.819], [5.018, 1.99, 13.948], [5.133, 1.356, 18.504]]}, "structure_after_r2SCAN": {"cell_angstrom": [10.5, 10.5, 29.0], "elements": "O Si O O Si O O O Si O O O Si Si O O Si O O Si Si Si O O O O O O O Si Si O O Si O Si Si O Si O O O O O O O Si O O Si O Si O Si O Si O O O Si O O O Si O O Si Si O O O O O O Hf O O Hf O Hf O Hf O O Hf O O O O O O Hf O O Hf Hf O O Hf O Hf O O O O O O Hf Hf Hf O Hf O Hf Hf O Hf O O O O Hf O O O Hf Hf O O Hf O O O Hf O O Hf O O O Hf O O O O O Al O O Al O Al O O V O O O V O O Al Al O Al O", "tags": "1110100111100111100000000110110111001101000010001111101001101001000010112221222212112121221121211111221121111122211211221122122112221211122212211111111111111111111111", "positions_angstrom": [[10.236, 8.645, 12.419], [9.362, 9.938, 12.082], [5.984, 6.189, 9.221], [5.727, 4.44, 7.445], [4.579, 7.484, 11.996], [9.86, 3.636, 6.046], [4.069, 10.345, 7.784], [7.825, 7.869, 10.565], [2.444, 9.112, 13.002], [6.88, 3.869, 9.827], [6.138, 7.53, 12.4], [3.89, 1.062, 5.442], [5.192, 7.603, 6.23], [6.029, 0.943, 11.014], [0.84, 4.781, 10.162], [3.168, 5.799, 9.249], [1.566, 6.053, 9.422], [2.062, 2.992, 5.794], [9.553, 6.292, 6.204], [6.739, 4.906, 8.603], [4.602, 10.347, 6.239], [10.162, 10.208, 6.672], [0.714, 2.523, 7.982], [4.682, 3.587, 5.358], [3.867, 2.398, 7.7], [7.905, 9.544, 12.689], [2.023, 9.836, 11.594], [0.279, 1.008, 5.874], [8.914, 2.289, 9.19], [8.601, 8.765, 9.467], [3.622, 2.554, 6.081], [1.213, 7.323, 10.406], [5.07, 1.348, 12.217], [6.986, 8.684, 11.683], [6.201, 0.14, 6.406], [4.479, 6.776, 9.073], [0.6, 7.403, 11.924], [0.666, 1.397, 10.361], [4.22, 1.172, 8.726], [3.138, 1.03, 9.892], [7.399, 4.626, 5.47], [4.439, 8.884, 5.532], [8.222, 4.952, 7.917], [5.248, 6.187, 5.435], [5.61, 1.377, 9.494], [1.017, 6.368, 7.911], [5.783, 4.693, 5.853], [9.318, 7.638, 8.539], [0.67, 3.886, 12.753], [10.446, 4.629, 11.534], [4.012, 8.702, 12.898], [2.059, 0.878, 11.051], [9.915, 0.793, 12.714], [8.778, 4.847, 6.37], [6.103, 9.825, 10.954], [7.301, 9.563, 6.909], [8.658, 9.953, 6.13], [1.719, 2.083, 15.276], [1.825, 7.577, 12.978], [10.303, 7.266, 7.295], [7.44, 1.732, 11.268], [10.142, 0.188, 8.226], [4.367, 7.405, 7.6], [8.069, 2.94, 10.396], [7.586, 9.566, 8.512], [0.325, 8.695, 6.641], [10.347, 1.604, 8.993], [0.586, 2.57, 6.366], [9.056, 3.857, 11.276], [6.732, 8.081, 6.507], [9.294, 9.895, 10.439], [4.332, 7.714, 10.41], [9.146, 9.007, 21.397], [5.646, 6.284, 21.596], [2.147, 7.758, 22.982], [7.55, 4.655, 16.636], [3.888, 1.362, 23.406], [0.393, -0.078, 21.876], [5.639, 3.754, 21.4], [0.393, 5.17, 21.883], [7.665, 2.443, 19.272], [5.648, 7.757, 22.987], [3.664, 5.275, 19.768], [7.829, 1.182, 16.93], [7.394, -0.08, 21.883], [5.888, 9.262, 17.129], [7.392, 1.36, 23.411], [1.755, 2.951, 18.231], [0.396, 9.053, 23.349], [2.144, 6.283, 21.594], [7.424, 5.264, 19.744], [10.505, 5.798, 18.034], [2.143, 1.034, 21.59], [4.357, 0.97, 15.187], [9.14, 2.506, 22.987], [2.276, 7.107, 19.564], [3.75, -0.177, 19.808], [0.512, 7.606, 15.819], [0.669, 2.106, 13.5], [10.786, 7.551, 19.466], [2.141, 2.506, 22.983], [7.399, 9.053, 23.359], [0.715, 4.975, 16.271], [2.26, 1.728, 12.391], [3.896, 6.614, 23.406], [6.8, 7.723, 19.359], [9.549, 4.016, 18.056], [5.559, 2.506, 19.577], [0.376, 2.968, 16.615], [5.597, 6.088, 19.08], [0.393, 1.359, 23.407], [3.894, 5.171, 21.881], [9.145, 6.284, 21.595], [2.148, 0.968, 18.921], [9.293, 8.448, 16.12], [9.143, 1.037, 21.594], [8.772, 8.223, 19.396], [7.48, -0.336, 19.764], [3.898, 9.056, 23.358], [0.397, 6.611, 23.41], [10.16, 6.115, 12.105], [8.96, 0.902, 18.703], [5.651, 9.004, 21.401], [5.644, 1.033, 21.597], [7.85, 7.223, 15.374], [9.147, 7.757, 22.984], [7.393, 5.169, 21.884], [1.052, 5.153, 19.695], [10.46, 1.302, 17.528], [3.893, -0.08, 21.88], [7.384, 3.802, 23.361], [2.15, 9.005, 21.396], [9.04, 10.073, 15.138], [5.64, 2.508, 22.986], [3.571, 2.476, 19.727], [9.127, 9.462, 17.918], [5.489, 9.375, 19.098], [9.135, 3.756, 21.403], [7.398, 6.61, 23.412], [2.141, 3.755, 21.4], [5.942, 0.557, 16.468], [0.386, 3.802, 23.357], [3.889, 3.805, 23.358], [0.374, 0.293, 19.786], [2.609, 0.191, 17.226], [4.105, 5.952, 12.431], [7.779, 4.046, 18.438], [4.396, 3.456, 13.893], [5.705, 6.494, 17.111], [1.744, 6.38, 15.931], [4.207, 7.725, 19.241], [2.662, 0.586, 15.536], [2.112, 9.973, 14.308], [2.077, 6.577, 17.683], [4.292, 5.13, 13.959], [5.844, 5.556, 14.53], [9.643, 2.472, 15.023], [5.754, 4.054, 18.427], [6.826, 5.996, 15.95], [8.906, 6.927, 17.788], [3.129, 5.772, 15.022], [8.442, 1.208, 15.213], [2.428, 3.891, 19.566], [6.763, 1.472, 14.638], [5.196, 1.818, 13.848], [5.435, 0.996, 18.303]]}, "run_times": ["melt and quench of 2 cells with the learned potential PET-MAD, 64 runs (166 atoms): 2,394 to 5,449 s each on 4 vCPUs (AMD EPYC, Intel Xeon).", "r²SCAN relaxation, 128 runs (166 atoms): 111 to 646 s each on 16 vCPUs (AMD EPYC, Intel Xeon).", "HSE06 single point, 4 runs (166 atoms): 408 to 1,117 s each on 16 vCPUs (AMD EPYC, Intel Xeon)."]}